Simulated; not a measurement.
{"formula": "Ge2Se3", "space_group": "R-3m", "property": "orbital make-up of the electronic states", "method": {"name": "r²SCAN+rVV10, with Löwdin's projections of the states", "program": "our DFT code", "known_error": "In our tests on 61 crystals, our DFT code and VASP agreed within 0.05 eV on a centre and 1 point on a share nine times in ten, but another choice of orbitals often changes a share by 10 to 60% of itself, and typically moves a centre by 0.1 eV, or by 0.3 for an early metal's d and 0.7 for a metal's p."}, "notes": ["Our DFT code projects the states on free atoms' orbitals, made orthogonal by Löwdin's method, and our own script averages over energy, so counts and shares are approximate.", "A shell's centre is the mean energy of the middle 80% of its filled states, over all its element's atoms, and its marks are the means around their 10% and 90% points. Its count includes its share of the bonds, so a formally empty shell has one too.", "Energies are from the Fermi level, and states are counted down to −17 eV. A shell may have gaps between its marks, so its centre is a mean and needn't be a level. Weight in a distant band can pull a mark far out, and the centre too.", "Densities of states are of both spins, and are converged to about 5%, except beside narrow peaks and in dips. Those at the Fermi level are averaged over about 0.1 eV, so beside a steep edge they take in its tail.", "The rest of the states lies in shells that aren't named, such as most elements' outer s, or in no orbital, as between the atoms.", "These states are calculated without spin–orbit coupling, which would split Se 4p."], "structure": {"cell": {"a": 3.715, "c": 27.766}, "sites": [["Ge", "6c", 0, 0, 0.3951], ["Se", "3a", 0, 0, 0], ["Se", "6c", 0, 0, 0.2208]], "relaxed_in": "r²SCAN+rVV10", "starting_structure": "a calculated one from the Alexandria database"}, "values": {"filled_shells": {"Ge 4s": {"electrons_per_atom": 1.6, "centre_eV": -8.24, "lower_mark_eV": -13.4, "upper_mark_eV": -1.6}, "Ge 4p": {"electrons_per_atom": 2.2, "centre_eV": null, "lower_mark_eV": null, "upper_mark_eV": -2.1}, "Se 4p": {"electrons_per_atom": 4.3, "centre_eV": -3.43, "lower_mark_eV": -7.4, "upper_mark_eV": -1.3}}, "states_at_the_fermi_level_per_eV_per_atom": 0.44, "mean_states_per_eV_per_atom_in_ranges_from_the_fermi_level": {"−1.5 to 0 eV": 0.29, "−0.3 to 0 eV": 0.3, "0 to 0.3 eV": 0.54, "0 to 1.5 eV": 0.27}, "shares_at_the_fermi_level_percent": {"Se 4p": 61, "Ge 4s": 27, "Ge 4p": 8, "the rest": 4}, "states_at_the_fermi_level_per_eV_per_atom_of_its_element": {"Ge 4s": 0.3, "Ge 4p": 0.088, "Se 4p": 0.44}}, "ground_state": {"method": "r²SCAN+rVV10", "program": "our DFT code", "energy_above_hull_meV_per_atom": 75, "magnetic_order": "none"}, "notes_on_the_results": {"notes": ["Part of Ge 4p lies far down, among the s bands, which pull its lower mark down to −14.1 eV, and can pull its centre too, which comes out at −5.49 eV, so neither is given as a value.", "Within 1.5 eV of the Fermi level the density of states, per eV and atom and averaged over about 0.1 eV, is highest (0.60) at the lower end of that range. Within 1.5 eV of the Fermi level it is lowest (0.000) at the upper end of that range."]}, "run_times": {"this_property": ["Our DFT code, r²SCAN+rVV10 single point with density of states (5 atoms, 11×11×11 k-mesh, 21×21×21 k-mesh for the density of states): 21 s on 16 vCPUs (AMD EPYC)."]}}